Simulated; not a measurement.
{"formula": "Co12P7", "space_group": "P-6", "property": "relaxed structure and formation energy", "method": {"name": "r²SCAN", "program": "dft", "known_error": "On magnetic metals in our tests, it missed measured formation enthalpies by 0.08 eV per atom and volumes by 2% on average. Its competing phases and elements may have used any of our builds. Put on one zero, their energies agreed within 0.13 meV per atom in nine of ten, but about one magnetic run in fifty ended in another state."}, "notes": ["A learned potential took the relaxation's first steps, and DFT finished it. No distortion of lower symmetry was looked for, except any that an order of spins or orbitals brings, so the crystal may be unstable against one.", "The hull is built from a list of measured and predicted phases of these elements, in the same method. Most of those were relaxed by a learned potential and then loosely by DFT, which in a few left the potential's cell as it was.", "In our tests the cohesive energies of 22 transition metals missed by 0.4 eV per atom on average, and a compound carries its elements' errors in proportion.", "The states at the Fermi level are averaged over about 0.1 eV.", "A label such as Co1 counts that element's sites, in the structure's order.", "Our list of phases has no other structure of this formula, so none was compared.", "r²SCAN puts the magnetic metals Cr, Fe and Co too low in energy beside many of their compounds, so one that has been made can seem unstable, most of all where that element is among its competing phases. In our tests, the formation energies of CoSb, Co₂P, Zr₂Co, HfCo₂, FeGe, FeSi and Cr₃Si lay about 0.1 to 0.2 eV per atom above measured ones, but those of Pt's alloys with Cr or Fe (CrPt₃, FePt, FePt₃ and Fe₃Pt) lay about as far below.", "r²SCAN can give a metal moments that are too large, or that the real one lacks, and can choose the wrong order."], "values": {"formation_energy_eV_per_atom": -0.395, "energy_above_hull_meV_per_atom": 71, "cohesive_energy_eV_per_atom": 4.63, "band_gap_eV": 0.0, "states_at_fermi_level_per_eV_per_atom": 0.41, "unenhanced_sommerfeld_coefficient_mJ_per_K2_per_mol_of_atoms": 0.96, "density_g_per_cm3": 7.64, "volume_Å3_per_atom": 10.57, "magnetic_order": "antiferromagnetic", "kind_of_order_is_decided_in_this_method": true, "net_moment_μB_per_formula_unit": 0.0, "dimensions_of_bonding": 3, "is_polar": false, "nearest_neighbours_Å": {"Co–P": 2.13}, "neighbours": {"Co1": "4 P (1 at 2.13, 1 at 2.17 and 2 at 2.18 Å) and 8 Co at 2.52 to 2.70 Å [CoP₄ tetrahedron, angles 98 to 116°]", "Co2": "5 P (1 at 2.22, 2 at 2.30 and 2 at 2.34 Å) and 8 Co at 2.64 to 2.79 Å", "Co3": "5 P (1 at 2.28, 2 at 2.31 and 2 at 2.48 Å) and 8 Co at 2.52 to 2.79 Å", "Co4": "5 P (2 at 2.24, 1 at 2.25 and 2 at 2.37 Å) and 6 Co (2 at 2.55, 2 at 2.58 and 2 at 2.70 Å)", "P1": "9 Co (3 at 2.17 and 6 at 2.31 Å)", "P2": "8 Co at 2.13 to 2.48 Å", "P3": "8 Co at 2.18 to 2.34 Å"}, "lowest_mixture_of_other_formulas": [{"formula": "Co2P", "space_group": "Fm-3m", "share_of_atoms": 0.789, "formation_energy_eV_per_atom": -0.455, "structure_is_by_analogy": true}, {"formula": "CoP", "space_group": "Pnma", "share_of_atoms": 0.21, "formation_energy_eV_per_atom": -0.505, "structure_is_from": "the Materials Project"}], "energy_above_that_mixture_meV_per_atom": 71}, "structure": {"cell": {"a": 8.349, "c": 3.326}, "sites": [["Co", "3j", 0.0097, 0.265, 0], ["Co", "3j", 0.1332, 0.6314, 0], ["Co", "3k", 0.192, 0.1928, 0.5], ["Co", "3k", 0.5276, 0.1351, 0.5], ["P", "1a", 0, 0, 0], ["P", "3j", 0.4421, 0.2806, 0], ["P", "3k", 0.1579, 0.4477, 0.5]], "relaxed_in": "r²SCAN", "before_relaxation": {"source": "a calculated one from the Open Quantum Materials Database", "space_group": "P-6", "cell": {"a": 8.364, "c": 3.318}, "sites": [["Co", "3j", 0.0149, 0.2634, 0], ["Co", "3j", 0.1331, 0.6236, 0], ["Co", "3k", 0.215, 0.2074, 0.5], ["Co", "3k", 0.5178, 0.1368, 0.5], ["P", "1a", 0, 0, 0], ["P", "3j", 0.4427, 0.2813, 0], ["P", "3k", 0.1625, 0.4462, 0.5]]}}, "notes_on_the_results": {"notes": ["Through its 4 P, Co1 shares edges with 8 Co, and corners with 13 Co (Co–P–Co 100 to 143°). Through their 5 P, Co2 and Co4 each share edges with 10 Co, and corners with 15 Co (Co–P–Co 116 to 147°). Through its 5 P, Co3 shares edges with 12 Co, and corners with 13 Co (Co–P–Co 116 to 147°).", "The formation energy is relative to ferromagnetic fcc Co (lower in r²SCAN than its usual form) and black P (measured enthalpies usually start from red P or else from white P, which lies higher).", "The Co₂P in the mixture lies 50 meV per atom below a measured form, which is in space group Pnma (COD 9009202).", "The relaxed crystal is itself among the listed phases, one from OQMD."]}, "run_times": {"relaxation_and_ground_state": ["r²SCAN single point, 2 runs (19 atoms): 22 s (300 k-points, light settings) and 27 s (63 k-points, spin-polarised) on 4 vCPUs (AMD EPYC).", "r²SCAN single point, 9 runs (spin-polarised): from 13 s (19 atoms, 300 k-points, light settings) to 82 s (38 atoms, 288 k-points) on 16 vCPUs (AMD EPYC), summing to 5.2 min.", "r²SCAN relaxation, 3 runs (spin-polarised): from 34 s (19 atoms, 275 k-points, 5 steps) to 90 s (38 atoms, 150 k-points, 5 steps) on 16 vCPUs (AMD EPYC), summing to 3.2 min.", "r²SCAN single point, 10 runs (spin-polarised, light settings): from 3.8 min (19 atoms, 300 k-points) to 26 min (38 atoms, 216 k-points) on 32 vCPUs, summing to 89 min.", "r²SCAN single point, 3 runs (spin-polarised, light settings): from 2.1 min (19 atoms, 300 k-points) to 4.6 min (38 atoms, 216 k-points) on 16 vCPUs (AMD EPYC), summing to 8.8 min.", "r²SCAN single point, with its SCF unconverged, 2 runs (38 atoms, 216 k-points, spin-polarised, light settings): 20 to 23 min each on 16 vCPUs (AMD EPYC).", "r²SCAN single point with band energies (38 atoms, 288 k-points, bands at 84 k-points, spin-polarised): 2.8 min on 16 vCPUs (AMD EPYC).", "Together these used 64 vCPU-hours."]}}